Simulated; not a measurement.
{"formula": "La2ScSbO7", "space_group": "Imma", "property": "band gap under pressure", "method": {"name": "r²SCAN, from cells of slightly less and more volume with the shape and atoms relaxed, at 0 K", "program": "dft", "known_error": "In our tests of r²SCAN on nine mostly stiff crystals without moments, the gap's dE/d ln V was on average 1.0 eV from the measured one and its dE/dP 7 meV per GPa, though a soft crystal's error per GPa can be many times that."}, "notes": ["The slopes leave out spin–orbit coupling, which can change them.", "The remaining notes are on the crystal's structure and ground state.", "The gap in r²SCAN is typically 20 to 30% too narrow, by our tests."], "values": {"gap_slope_with_pressure_meV_per_GPa": 36.0, "gap_slope_with_log_volume_eV": -6.01, "least_direct_gap_slope_with_log_volume_eV": -6.06, "hydrostatic_bulk_modulus_GPa": 167}, "structure": {"cell": {"a": 7.535, "b": 7.59, "c": 10.664}, "sites": [["La", "4a", 0, 0, 0], ["La", "4c", 0.25, 0.25, 0.25], ["Sc", "4d", 0.25, 0.25, 0.75], ["Sb", "4b", 0, 0, 0.5], ["O", "4e", 0, 0.25, 0.1277], ["O", "4e", 0, 0.25, 0.4323], ["O", "4e", 0, 0.25, 0.8407], ["O", "16j", 0.1926, 0.0371, 0.6239]], "relaxed_in": "r²SCAN", "starting_structure": "a guess, made by putting other elements into another crystal's structure, and relaxing or resizing it with learned potentials"}, "ground_state": {"method": "r²SCAN", "program": "dft", "energy_above_hull_meV_per_atom": 0, "band_gap_eV": 3.48, "band_gap_with_spin_orbit_eV": 3.49, "magnetic_order": "none"}, "notes_on_the_results": {"notes": ["With 2% less and more volume (steps of 0.02 in ln V), and the shape and atoms relaxed, the pressure changes by +3.48 and −3.19 GPa, which is a bulk modulus of 167 GPa. Each 1% of volume changes a by 0.36%, b by 0.31% and c by 0.33%.", "The r²SCAN gap changes by +121 meV when squeezed and by −120 meV when stretched, so dE/d ln V is −6.01 eV and dE/dP is 36.0 meV per GPa.", "The least direct gap changes by +122 meV when squeezed and by −120 meV when stretched, so its dE/d ln V is −6.06 eV and its dE/dP is 36.3 meV per GPa."]}, "run_times": {"this_property": ["r²SCAN relaxation in a fixed cell, 6 runs (22 atoms, 5×5×5 k-mesh): from 7 s (1 step) to 34 s (4 steps) on 16 vCPUs, summing to 2.2 min.", "r²SCAN single point with band energies, 3 runs (22 atoms, 3×3×3 k-mesh, bands at 19 k-points): 13 to 14 s each on 4 vCPUs (AMD EPYC), summing to 40 s.", "Together these used 37 vCPU-minutes."]}}